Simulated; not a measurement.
{"formula": "Ba2Pt", "space_group": "P-3m1", "property": "plasma frequency and Fermi velocity", "method": {"name": "r²SCAN+rVV10", "program": "The DFT code and BoltzTraP2 26.3.1", "known_error": "In our tests on 28 metals, its plasma frequencies missed the measured ones by 13% in the median and were mostly too high, most of all in the magnets Fe and FeSn, at 1.7 and 2.6 times the measured."}, "notes": ["BoltzTraP2 interpolated the bands from 1410 irreducible k-points. The sums over the Fermi surface are at 300 K, without spin–orbit coupling. The plasma frequency is Drude's, unscreened. All electrons are taken to have one mean free path λ, which isn't calculated. Correlations that make electrons heavier are left out."], "values": {"plasma_frequency_eV": 2.6, "rms_fermi_velocity_1e5_m_per_s": 5.0, "resistivity_times_mean_free_path_1e-16_ohm_m2": 37.4, "lowest_plasma_frequency_eV": 2.45, "highest_plasma_frequency_eV": 2.67, "resistivity_times_mean_free_path_along_best_axis_1e-16_ohm_m2": 37.3, "resistivity_times_mean_free_path_along_worst_axis_1e-16_ohm_m2": 37.5}, "structure": {"cell": {"a": 4.537, "c": 7.51}, "sites": [["Ba", "2d", "1/3", "2/3", 0.2238], ["Pt", "1a", 0, 0, 0]], "relaxed_in": "r²SCAN+rVV10", "starting_structure": "a calculated one from the Alexandria database"}, "ground_state": {"method": "r²SCAN+rVV10", "program": "dft", "energy_above_hull_meV_per_atom": 0, "magnetic_order": "none"}, "notes_on_the_results": {"notes": ["The plasma frequency is 2.67 eV in the ab plane and 2.45 along c, with a root mean square of 2.60. On their own k-mesh, these sums have 0.46 states per eV and atom at the Fermi level.", "The resistivity times λ is 37.5 × 10⁻¹⁶ Ω m² in the ab plane and 37.3 along c, with a harmonic mean of 37.4."]}, "run_times": {"this_property": ["r²SCAN+rVV10 single point with band energies, 5 runs (3 atoms, 450 k-points): from 11 s (bands at 202 k-points) to 22 s (bands at 320 k-points) on 4 vCPUs (AMD EPYC), summing to 82 s.", "r²SCAN+rVV10 single point with band energies, 2 runs (3 atoms, 450 k-points): 11 s (bands at 415 k-points) and 12 s (bands at 1,410 k-points) on 16 vCPUs (AMD EPYC).", "BoltzTraP2, band interpolation and Boltzmann transport, 4 runs (3 atoms): from 3 s (2 bands, 72 irreducible k-points) to 10 s (2 bands, 1,410 irreducible k-points) on 4 vCPUs (Intel Xeon), summing to 21 s.", "Together these used 13 vCPU-minutes."]}}